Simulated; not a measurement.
{"film": "fluorosilicate glass (SiOF) with 7% F", "guest": "Ir", "method": "Plane-wave PAW DFT in our DFT code, at Γ, in fixed periodic cells with one added atom of the guest. Many starts were proposed by a learned potential, and r²SCAN found every structure here, with a cutoff of 330 eV, coarse grids and a held total spin. Energies are single points at those structures, with a free spin and the program's search for lower electronic states, in r²SCAN, r²SCAN+rVV10 and PBEsol at 570 eV, and in HSE06 and DD-PBE0 at 510 eV. (The cutoffs are smooth, and the program's warnings quote their upper ends, 10% higher.) Another method may prefer another site, spin or path than r²SCAN's. DD-PBE0 is PBE0 with 1/ε∞ of exact exchange, here 0.48. A full shell with a wide gap was tested for a magnetic state only in r²SCAN. There is no spin–orbit coupling, and no thermal or zero-point term. A cell's highest filled and lowest empty Kohn–Sham levels are given where they lie at the guest, shifted for its images, which can put them outside the gap.", "cells": "The film is modelled by 5 periodic cells, with no surface, which were chosen from 12 for a low energy and a wide gap. Each was built from chosen groups, with no dangling bond, by Wooten, Winer and Weaire's bond switching on our own rough springs, at a chosen 2.1 g/cm³, so its chemistry is assumed, and a deposited film has more defects. The learned potential PET-MAD-S 1.6 then relaxed each, with or without a brief anneal, and kept whichever of 50 or more local disturbances lowered it, and r²SCAN+rVV10 relaxed it to zero stress. This record uses 3 of them.", "check_against_measurements": "We found no measured energy of solution or charge level to check these against. Ten ions' bonds in silica, two silicate glasses and As₂Se₃ were a mean of 3.7% from those in X-ray absorption, and mostly too long, which missed our mark of 3%. The measured ions have compensating charges nearby, which these lack, and six are in a glass of another composition.", "known_errors": "Cells scatter by a median 0.14 eV, and in 10 trials another seed's first search moved the stablest energy by a mean of 0.15 eV (each about 6% of a typical one), and at worst by 0.65 eV. In cells four times as large, 9 energies at charge +1 moved by a mean of 0.02 eV (about 1%), 16 at +2 by 0.10 eV (2%), and 10 at higher charges by 0.25 eV (5%), and at worst by 0.53 eV. About a tenth of charged sites have a potential that is centred away from the guest, and can be further off. VASP's r²SCAN, at the same structures, differed from 21 energies of solution by a mean of 0.04 eV (1.5%). A search twice as hard found a site over 0.1 eV lower for 16 of 81 charges, and ended that much higher for 3. Real films have rarer and deeper sites, and other defects, than a few small cells do, and their density may differ.", "film_alone": {"atoms_in_a_cell": {"Si": 36, "F": 8, "O": 68}, "density_g_per_cm3": 2.2, "r²SCAN_permittivity_at_Γ_as_a_median_of_three_cells": {"static": 3.58, "optical": 2.07}, "gap_at_Γ_eV": {"r²SCAN": 6.57, "r²SCAN+rVV10": 6.45, "PBEsol": 5.86, "HSE06": 7.68, "DD-PBE0": 10.86}}, "definitions": "An energy of solution is that of moving one atom from its own crystal (fcc Ir, relaxed in each semilocal method on a dense mesh), or from the vacuum, to the lowest site found in a cell. Any electrons go to or from the middle of that method's gap. A real contact sets another Fermi level, and each eV higher adds the charge × 1 eV, so a negative energy needn't mean that the metal dissolves. A charge is the whole cell's, and needn't be the guest's oxidation state. Its images are corrected by Kumagai and Oba's scheme. Charges from −1 to +3 were tried. A learned potential relaxed over 100 starts in a cell, in its voids and its bonds, and at each charge r²SCAN relaxed the lowest few and some others. The guest replaces no atom, so a slow reaction with the film could end lower. A charge has values only if r²SCAN leaves no loose electron, hole or spin in the film in at least half of the cells, though the film's own bonds may take up or give a pair of electrons. A level under 0 or over the gap lies in a band. Two of the film's atoms count as bonded up to 0.33 Å over their covalent radii's sum, unless both are Si, Ge, B or P and they share two or more N, O or C neighbours. A bond is listed as broken or made only if their distance also changes by over 0.5 Å, and a metal's contacts with metals, Si or Ge aren't listed.", "stablest_charge_at_mid-gap": {"r²SCAN": "0", "r²SCAN+rVV10": "0", "PBEsol": "0", "HSE06": "0", "DD-PBE0": "+1"}, "its_mean_energy_of_solution_eV": {"from_its_crystal": {"r²SCAN": 5.04, "r²SCAN+rVV10": 5.13, "PBEsol": 5.43}, "from_the_free_atom": {"r²SCAN": -2.06, "r²SCAN+rVV10": -2.45, "PBEsol": -2.95, "HSE06": -1.52, "DD-PBE0": -1.25}}, "references'_moments_μB": {"the_free_atom": 3.0}, "mean_charge_levels_over_the_valence_edge_eV": {"r²SCAN": {"+3/+2": -1.02, "+2/+1": 1.35, "+1/0": 2.34, "0/−1": 4.36}, "r²SCAN+rVV10": {"+3/+2": -0.97, "+2/+1": 1.34, "+1/0": 2.36, "0/−1": 4.35}, "PBEsol": {"+3/+2": -0.84, "+2/+1": 1.03, "+1/0": 2.0, "0/−1": 3.62}, "HSE06": {"+3/+2": -0.33, "+2/+1": 2.23, "+1/0": 3.39, "0/−1": 5.24}, "DD-PBE0": {"+3/+2": 1.19, "+2/+1": 4.19, "+1/0": 5.71, "0/−1": 7.53}}, "methods_agree_on": {"the_stablest_charge": false, "the_sign_from_its_crystal": true, "the_sign_from_the_free_atom": true}, "by_charge": {"−1": {"mean_from_its_crystal_eV": {"r²SCAN": 6.11, "r²SCAN+rVV10": 6.25, "PBEsol": 6.12}, "mean_from_the_free_atom_eV": {"r²SCAN": -0.99, "r²SCAN+rVV10": -1.32, "PBEsol": -2.26, "HSE06": -0.11, "DD-PBE0": 1.13}, "r²SCAN_lowest_sites": {"cell 1": {"from_its_crystal_eV": 6.59, "charge_correction_in_that_eV": 0.42, "film's_bonds_changed": {"broken": {"Si–O": 1}}, "neighbours_Å": "O 1.95, O 2.16, Si 2.18", "guest's_Bader_charge_e": -0.75, "cell's_moment_μB": 0, "highest_filled_level": {"over_the_film's_valence_edge_eV": 4.61, "share_on_the_guest": 0.74}, "atoms_within_3.6_Å_of_the_guest_xyz": "O 0.71 0.51 -1.75; O -0.76 -0.90 1.81; Si 0.31 2.00 0.82; Si -1.54 0.60 1.93; Si 0.60 -1.57 2.38; O -0.91 2.14 1.95; O 1.78 2.08 1.57; Si 2.18 0.97 -2.12; O 1.76 -0.49 2.64; O 1.03 -2.76 1.37; O -3.01 0.41 1.26; O 0.16 3.38 -0.06; Si 2.61 0.82 2.14"}, "cell 2": {"from_its_crystal_eV": 5.79, "charge_correction_in_that_eV": 0.43, "film's_bonds_changed": {"broken": {"Si–O": 1}}, "neighbours_Å": "O 2.01, O 2.08, Si 2.21, Si 2.30", "guest's_Bader_charge_e": -0.72, "cell's_moment_μB": 0, "highest_filled_level": {"over_the_film's_valence_edge_eV": 4.1, "share_on_the_guest": 0.73}, "lowest_empty_level": {"over_the_film's_valence_edge_eV": 7.15, "share_on_the_guest": 0.46}, "atoms_within_3.6_Å_of_the_guest_xyz": "O -1.77 -0.89 0.33; O 1.92 0.71 -0.40; Si 0.13 -0.01 2.20; Si 0.73 2.18 0.04; O -0.71 -0.81 -2.87; O -0.22 -1.51 2.77; O -0.88 1.10 2.86; O -0.58 3.20 0.18; Si -2.25 -2.37 0.04; F 1.50 0.27 2.97; O 1.57 2.60 1.40; Si 3.03 0.52 -1.54; O -1.36 -2.92 -1.24; F 1.39 2.98 -1.22"}, "cell 3": {"from_its_crystal_eV": 5.96, "charge_correction_in_that_eV": 0.45, "film's_bonds_changed": {"broken": {"Si–O": 1}, "made": {"Si–Si": 1}}, "neighbours_Å": "O 1.95, O 2.19, Si 2.19, Si 2.38", "guest's_Bader_charge_e": -0.76, "cell's_moment_μB": 0, "highest_filled_level": {"over_the_film's_valence_edge_eV": 4.82, "share_on_the_guest": 0.78}, "atoms_within_3.6_Å_of_the_guest_xyz": "O 1.54 1.00 0.65; O -1.93 -1.01 -0.28; Si -0.03 0.62 -2.11; Si -2.16 0.66 -0.76; O -1.56 1.25 -2.19; O -2.52 1.77 0.42; Si 2.95 1.24 -0.01; O 0.42 -3.17 0.65; O 1.06 1.70 -2.65; O 0.00 -0.52 -3.31; O 2.36 -1.76 1.67; Si 2.00 -2.91 0.60"}}}, "0": {"mean_from_its_crystal_eV": {"r²SCAN": 5.04, "r²SCAN+rVV10": 5.13, "PBEsol": 5.43}, "mean_from_the_free_atom_eV": {"r²SCAN": -2.06, "r²SCAN+rVV10": -2.45, "PBEsol": -2.95, "HSE06": -1.52, "DD-PBE0": -0.97}, "r²SCAN_lowest_sites": {"cell 1": {"from_its_crystal_eV": 5.19, "film's_bonds_changed": {"broken": {"Si–O": 1}}, "neighbours_Å": "O 1.90, O 2.14, Si 2.19", "guest's_Bader_charge_e": -0.14, "cell's_moment_μB": 1.0, "guest's_Hirshfeld_moment_μB": 0.82, "highest_filled_level": {"over_the_film's_valence_edge_eV": 2.84, "share_on_the_guest": 0.82}, "lowest_empty_level": {"over_the_film's_valence_edge_eV": 4.39, "share_on_the_guest": 0.76}, "atoms_within_3.6_Å_of_the_guest_xyz": "O 0.57 1.70 -0.64; O -0.81 -1.79 0.85; Si -1.74 -0.09 -1.33; O 2.85 -0.25 0.64; O 1.34 -1.60 2.31; O -2.90 -1.02 -0.57; O -1.45 -0.94 -2.69; Si 0.31 -2.67 1.74; Si -2.50 -1.88 0.72; Si 1.79 2.70 -0.36; O -2.44 1.32 -1.77; F -1.50 1.93 2.29; Si 2.77 -0.88 2.12"}, "cell 2": {"from_its_crystal_eV": 5.08, "film's_bonds_changed": {"broken": {"Si–O": 1}}, "neighbours_Å": "O 1.90, O 2.12, Si 2.21", "guest's_Bader_charge_e": -0.15, "cell's_moment_μB": 1.0, "guest's_Hirshfeld_moment_μB": 0.82, "highest_filled_level": {"over_the_film's_valence_edge_eV": 2.66, "share_on_the_guest": 0.81}, "lowest_empty_level": {"over_the_film's_valence_edge_eV": 4.28, "share_on_the_guest": 0.76}, "atoms_within_3.6_Å_of_the_guest_xyz": "O 1.40 -1.19 -0.50; O -1.56 1.32 0.56; Si -1.32 -1.75 0.25; O 0.49 2.92 0.47; O -2.68 -1.11 0.98; Si -2.97 0.46 0.87; Si 2.97 -0.88 -0.57; O -1.74 -2.42 -1.18; Si -1.08 2.90 0.83; O -0.93 -2.98 1.22; O 1.99 -0.40 2.90; O 3.28 0.53 -1.31"}, "cell 3": {"from_its_crystal_eV": 4.85, "film's_bonds_changed": {"broken": {"Si–O": 1}}, "neighbours_Å": "O 1.89, O 2.18, Si 2.23", "guest's_Bader_charge_e": -0.14, "cell's_moment_μB": 1.0, "guest's_Hirshfeld_moment_μB": 0.84, "highest_filled_level": {"over_the_film's_valence_edge_eV": 2.49, "share_on_the_guest": 0.67}, "lowest_empty_level": {"over_the_film's_valence_edge_eV": 4.1, "share_on_the_guest": 0.76}, "atoms_within_3.6_Å_of_the_guest_xyz": "O 1.55 0.94 0.54; O -2.06 -0.67 -0.25; Si -0.17 0.69 -2.11; Si -2.55 0.82 -0.86; O 0.28 -2.89 0.53; O -1.72 1.26 -2.17; O -2.56 1.94 0.31; Si 2.95 1.33 -0.14; O 2.26 -1.63 1.64; O -0.12 -0.45 -3.27; O 0.85 1.84 -2.62; Si 1.90 -2.75 0.55; O 2.45 -2.35 -0.90; Si -3.02 -1.92 0.34"}}}, "+1": {"mean_from_its_crystal_eV": {"r²SCAN": 5.99, "r²SCAN+rVV10": 6.0, "PBEsol": 6.36}, "mean_from_the_free_atom_eV": {"r²SCAN": -1.11, "r²SCAN+rVV10": -1.58, "PBEsol": -2.02, "HSE06": -1.06, "DD-PBE0": -1.25}, "r²SCAN_lowest_sites": {"cell 1": {"from_its_crystal_eV": 5.91, "charge_correction_in_that_eV": 0.4, "film's_bonds_changed": "none", "neighbours_Å": "O 2.10, O 2.10, O 2.11, O 2.11", "guest's_Bader_charge_e": 0.49, "cell's_moment_μB": 0, "highest_filled_level": {"over_the_film's_valence_edge_eV": 2.13, "share_on_the_guest": 0.85}, "lowest_empty_level": {"over_the_film's_valence_edge_eV": 4.59, "share_on_the_guest": 0.66}, "atoms_within_3.6_Å_of_the_guest_xyz": "O -1.26 -1.60 0.48; O -1.04 1.18 -1.40; O 1.29 1.57 -0.58; O 0.95 -1.08 1.55; Si -0.50 -1.75 1.97; Si 0.28 2.12 -1.76; Si -2.83 -1.06 0.26; Si 2.57 -0.71 1.61; O 2.74 0.89 1.42; Si -2.31 0.53 -2.25; O -2.99 -0.54 -1.25; Si 2.52 2.09 0.40; O -3.11 0.11 1.33; O -1.39 -0.92 3.02"}, "cell 2": {"from_its_crystal_eV": 6.12, "charge_correction_in_that_eV": 0.39, "film's_bonds_changed": "none", "neighbours_Å": "O 2.11, O 2.12, O 2.54, O 2.61", "guest's_Bader_charge_e": 0.63, "cell's_moment_μB": 2.0, "guest's_Hirshfeld_moment_μB": 1.77, "highest_filled_level": {"over_the_film's_valence_edge_eV": 1.65, "share_on_the_guest": 0.91}, "lowest_empty_level": {"over_the_film's_valence_edge_eV": 3.35, "share_on_the_guest": 0.76}, "atoms_within_3.6_Å_of_the_guest_xyz": "O -0.22 0.99 1.85; O 0.11 -1.20 -1.74; O -2.36 -0.17 0.93; O -0.31 1.24 -2.28; Si -1.90 0.86 2.09; Si -0.17 -0.19 -3.03; Si 0.97 -2.61 -1.46; O 2.36 -2.09 -0.89; Si 0.99 1.15 3.01; O -1.65 -2.71 1.16; O 2.30 0.37 2.53; Si -2.90 -1.72 0.96; O 0.28 -3.52 -0.37"}, "cell 3": {"from_its_crystal_eV": 5.95, "charge_correction_in_that_eV": 0.39, "film's_bonds_changed": "none", "neighbours_Å": "O 2.10, O 2.12, O 2.13, O 2.18, Si 2.40", "guest's_Bader_charge_e": 0.49, "cell's_moment_μB": 0, "highest_filled_level": {"over_the_film's_valence_edge_eV": 1.39, "share_on_the_guest": 0.8}, "lowest_empty_level": {"over_the_film's_valence_edge_eV": 3.98, "share_on_the_guest": 0.66}, "atoms_within_3.6_Å_of_the_guest_xyz": "O -1.13 0.11 -1.77; O 1.76 0.23 -1.15; O 0.98 -0.56 1.80; O -2.06 -0.46 0.57; Si -1.88 -1.16 -0.95; O -1.17 -2.61 -1.02; Si 1.86 -1.93 1.43; Si 2.50 -1.28 -1.24; Si -1.08 1.66 -2.39; Si 1.87 1.71 -1.91; O 0.82 -3.01 0.84; O 1.42 -2.39 -1.68; O 0.15 1.66 2.81; Si 0.34 -3.17 -0.73; O 2.95 -1.55 0.29; O -1.62 2.65 -1.25; O 0.48 1.96 -2.68; Si 0.90 0.33 3.22"}}}, "+2": {"mean_from_its_crystal_eV": {"r²SCAN": 7.92, "r²SCAN+rVV10": 7.88, "PBEsol": 8.26}, "mean_from_the_free_atom_eV": {"r²SCAN": 0.82, "r²SCAN+rVV10": 0.3, "PBEsol": -0.12, "HSE06": 0.55, "DD-PBE0": -0.01}, "r²SCAN_lowest_sites": {"cell 1": {"from_its_crystal_eV": 7.9, "charge_correction_in_that_eV": 1.65, "film's_bonds_changed": "none", "neighbours_Å": "O 1.99, O 2.06, O 2.08, O 2.12", "guest's_Bader_charge_e": 1.1, "cell's_moment_μB": 1.0, "guest's_Hirshfeld_moment_μB": 0.86, "highest_filled_level": {"over_the_film's_valence_edge_eV": -0.62, "share_on_the_guest": 0.79}, "lowest_empty_level": {"over_the_film's_valence_edge_eV": 0.61, "share_on_the_guest": 0.79}, "atoms_within_3.6_Å_of_the_guest_xyz": "O 0.52 1.63 1.02; O -0.88 -1.75 -0.63; O -1.94 0.47 -0.59; O 2.04 -0.19 0.56; Si -2.18 -0.96 -1.39; Si 1.95 1.03 1.70; O 0.18 -2.92 1.46; O -1.68 2.82 0.43; Si -0.26 3.13 1.06; Si -2.53 2.07 -0.71; Si -0.74 -3.26 0.19; Si 3.47 -0.84 -0.04; O 1.70 0.43 3.13"}, "cell 2": {"from_its_crystal_eV": 8.01, "charge_correction_in_that_eV": 1.64, "film's_bonds_changed": "none", "neighbours_Å": "O 2.06, O 2.11, O 2.12, O 2.16, O 2.63", "guest's_Bader_charge_e": 1.1, "cell's_moment_μB": 1.0, "guest's_Hirshfeld_moment_μB": 0.88, "highest_filled_level": {"over_the_film's_valence_edge_eV": -0.87, "share_on_the_guest": 0.81}, "lowest_empty_level": {"over_the_film's_valence_edge_eV": 0.79, "share_on_the_guest": 0.82}, "atoms_within_3.6_Å_of_the_guest_xyz": "O 0.63 -0.73 -1.82; O -0.68 0.57 1.92; O 0.20 -1.65 1.30; O -0.14 1.55 -1.50; O 1.49 1.72 1.31; Si -0.73 -0.99 2.54; Si 0.23 0.57 -2.80; Si 0.24 1.92 2.32; O 2.17 -2.20 -0.30; Si 1.82 -2.21 1.27; Si 1.82 -1.95 -1.84; O 2.63 -1.10 2.09; Si -0.81 3.09 -1.56"}, "cell 3": {"from_its_crystal_eV": 7.86, "charge_correction_in_that_eV": 1.61, "film's_bonds_changed": "none", "neighbours_Å": "O 2.01, O 2.05, O 2.09, O 2.13", "guest's_Bader_charge_e": 1.09, "cell's_moment_μB": 1.0, "guest's_Hirshfeld_moment_μB": 0.87, "highest_filled_level": {"over_the_film's_valence_edge_eV": -0.74, "share_on_the_guest": 0.8}, "lowest_empty_level": {"over_the_film's_valence_edge_eV": 0.6, "share_on_the_guest": 0.8}, "atoms_within_3.6_Å_of_the_guest_xyz": "O -1.14 0.97 1.34; O 1.45 -1.02 -1.03; O 0.34 2.06 -0.16; O -0.40 -2.08 0.16; Si 1.13 -2.51 -0.29; Si -0.83 2.60 0.94; O 2.63 1.28 -1.19; O -1.95 -1.45 2.07; Si -2.33 0.11 2.20; Si 2.99 -0.27 -1.14; F -0.02 -0.26 -3.26; Si 1.79 2.61 -0.85; Si -1.75 -2.66 1.00; O 2.10 -2.62 0.98"}}}, "+3": {"mean_from_its_crystal_eV": {"r²SCAN": 12.23, "r²SCAN+rVV10": 12.07, "PBEsol": 12.03}, "mean_from_the_free_atom_eV": {"r²SCAN": 5.13, "r²SCAN+rVV10": 4.49, "PBEsol": 3.65, "HSE06": 4.73, "DD-PBE0": 4.23}, "r²SCAN_lowest_sites": {"cell 1": {"from_its_crystal_eV": 12.14, "charge_correction_in_that_eV": 3.81, "film's_bonds_changed": "none", "neighbours_Å": "O 2.07, O 2.07, O 2.10, O 2.13, O 2.14, O 2.15", "guest's_Bader_charge_e": 1.46, "cell's_moment_μB": 0, "lowest_empty_level": {"over_the_film's_valence_edge_eV": -0.28, "share_on_the_guest": 0.6}, "atoms_within_3.6_Å_of_the_guest_xyz": "O 0.29 -1.55 1.34; O 0.79 1.60 1.04; O 0.01 1.43 -1.53; O -0.80 -1.79 -0.83; O -1.31 0.52 1.62; O 1.19 -0.66 -1.66; Si -1.01 -2.43 0.71; Si -0.56 1.99 2.00; Si 0.48 -2.18 -1.84; Si 1.14 0.76 -2.62; Si 2.40 1.27 1.52; O 3.12 0.73 0.20; O -2.37 -1.82 1.24; Si 1.28 -1.31 2.73; O 2.13 0.03 2.53; Si -2.67 -0.49 2.11; Si -1.08 2.69 -1.91; O -2.33 2.47 -0.92"}, "cell 2": {"from_its_crystal_eV": 12.54, "charge_correction_in_that_eV": 3.8, "film's_bonds_changed": "none", "neighbours_Å": "O 2.02, O 2.07, O 2.08, F 2.13, O 2.31, O 2.45", "guest's_Bader_charge_e": 1.53, "cell's_moment_μB": 0, "lowest_empty_level": {"over_the_film's_valence_edge_eV": -0.79, "share_on_the_guest": 0.63}, "atoms_within_3.6_Å_of_the_guest_xyz": "O -0.69 -1.25 1.43; O 2.03 -0.14 0.39; O 0.41 -1.95 -0.60; F -0.72 1.84 0.79; O 1.30 1.41 -1.28; O -2.34 -0.14 -0.72; Si 2.55 0.30 -1.17; Si -0.22 -2.75 0.76; F -0.96 -0.64 -2.77; O 2.19 -0.91 -2.14; Si -2.30 0.11 -2.39; Si -1.02 -0.73 3.08; Si -1.98 1.88 1.91; O -1.38 0.84 2.96; Si 1.43 -2.33 -1.97; Si 3.10 -0.13 1.76"}, "cell 3": {"from_its_crystal_eV": 12.01, "charge_correction_in_that_eV": 3.74, "film's_bonds_changed": "none", "neighbours_Å": "O 2.07, O 2.09, O 2.11, O 2.12, O 2.19, O 2.46", "guest's_Bader_charge_e": 1.5, "cell's_moment_μB": 0, "lowest_empty_level": {"over_the_film's_valence_edge_eV": -0.7, "share_on_the_guest": 0.63}, "atoms_within_3.6_Å_of_the_guest_xyz": "O -1.97 0.63 0.10; O 0.76 1.95 0.03; O 2.10 -0.13 -0.02; O -0.67 -0.03 2.01; O 0.31 0.10 -2.17; O -0.64 -2.32 0.46; Si 2.37 1.50 0.34; Si -2.32 0.01 1.63; Si -2.42 1.82 -1.02; Si -1.21 -0.05 -2.96; O -1.65 -1.44 -2.34; Si 2.72 -1.65 -0.54; O 1.88 -2.71 0.30; O -2.15 1.15 -2.44; Si 1.72 -0.44 -2.96; O -1.41 3.06 -0.85; Si -0.10 3.50 -0.04; O 2.30 -1.65 -2.08; O -2.93 -1.42 1.37"}}}}, "doubts": ["Some of these results are doubtful; see the notes after them."], "notes_on_the_results": {"doubts": ["At charge +1, the cells' sites rank quite differently in PBEsol than in r²SCAN, so the mean there is probably too high, and its levels unsure."]}, "run_times": ["the guest's starting places, by geometry alone, 3 runs: 9 to 17 s each on 4 vCPUs (AMD EPYC).", "relaxations with a learned potential, and not DFT, 30 runs (113 atoms): 3 to 31 s each on one shared H100.", "relaxations at each charge, in r²SCAN at the searches' cutoff, in our DFT code, 3 runs (113 atoms): 4,569 to 10,791 s each on 16 vCPUs (Intel Xeon, Intel Xeon 6975P-C).", "single points in r²SCAN, then r²SCAN+rVV10, then PBEsol, with the search for lower states, in our DFT code, 18 runs (112 to 113 atoms): 63 to 1,011 s each on 8 vCPUs (AMD EPYC, Intel Xeon).", "single points in HSE06, then DD-PBE0, with the search for lower states, in our DFT code, 3 runs (112 atoms): 13 to 17 s each on one H200.", "single points in HSE06, then DD-PBE0, with the search for lower states, in our DFT code, 15 runs (113 atoms): 31 to 82 s each on one H100.", "relaxations of the film with the guest taken out, in r²SCAN at the searches' cutoff, in our DFT code, 3 runs (112 atoms): 382 to 394 s each on 4 vCPUs (AMD EPYC).", "relaxations at each charge, in r²SCAN at the searches' cutoff, in our DFT code (113 atoms): 1,223 s on 4 vCPUs (AMD EPYC).", "the free atom in r²SCAN, in our DFT code (1 atoms): 272 s on 8 vCPUs (AMD EPYC).", "the free atom in r²SCAN+rVV10, in our DFT code (1 atoms): 353 s on 8 vCPUs (AMD EPYC).", "the free atom in PBEsol, in our DFT code (1 atoms): 389 s on 8 vCPUs (AMD EPYC).", "the free atom in HSE06, in our DFT code (1 atoms): 138 s on 8 vCPUs (AMD EPYC).", "the free atom in DD-PBE0, in our DFT code (1 atoms): 142 s on 8 vCPUs (AMD EPYC).", "the guest's own crystal, relaxed in r²SCAN, in our DFT code (1 atoms): 13 s on 8 vCPUs (AMD EPYC).", "the guest's own crystal, relaxed in r²SCAN+rVV10, in our DFT code (1 atoms): 15 s on 8 vCPUs (AMD EPYC).", "the guest's own crystal, relaxed in PBEsol, in our DFT code (1 atoms): 10 s on 8 vCPUs (AMD EPYC)."]}